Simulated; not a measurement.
{"series": "Mo(cyclo[CCHCHCHCH])(CH2CHCH2)(CO)2* → Mo(CH2CHCH2)(CO)2* + cyclo[CCHCHCHCH]*, on the clean faces of conductors", "what_changes": "the face", "about": "These values are gathered from the members' own records, and the series may have further members that aren't given here. A pair of members is compared in the methods that have both. The methods disagree on it if two put it in opposite orders, each by more than any stated margin, and it's otherwise too close to tell if one is within that margin. Signs are counted likewise. A percentage is null where the mean size is within the margin. Agreement between methods doesn't show that they're right.", "quantities": [{"quantity": "the reaction's energy, in eV", "methods_and_checks": ["Plane-wave PAW DFT. rev-vdW-DF2 made the structures and vibrations, from starts that learned potentials proposed, and r²SCAN+rVV10, optB88-vdW and RPBE are single points on those structures. optB88-vdW is close kin to rev-vdW-DF2, so their agreement shows little, and RPBE has no dispersion, so it binds large fragments too weakly. A star marks what is adsorbed. Each fragment is alone in its cell on a clean face, where a film that grows is crowded and rough. Energies are electronic, with no zero-point energy unless they say so. Against 9 binding energies of H, O and small molecules on Ru, Rh and Ir, derived from measurements, the mean absolute error was 0.33 eV (29% of the mean size) in rev-vdW-DF2, 0.49 (43%) in r²SCAN+rVV10, 0.33 (29%) in optB88-vdW and 0.29 (25%) in RPBE. In rev-vdW-DF2, all of them were too strong. RPBE's error is mostly that of NH₃ and two alkanes, which it binds too weakly or not at all. In rev-vdW-DF2, 7 differences between them of over 0.2 eV (0.61 on average) were 25% off, and 100% had the right sign. So rev-vdW-DF2 missed our pass mark (0.2 eV and 25%, with differences under 50% off and 85% right in sign). Trends between faces are barely tested. No measured case had a halogen, a precursor or a large ligand, or was on Mo or a compound. In all 26 whole reactions that were checked against tabulated enthalpies (of metal halides, carbonyls and RuO₄), all four methods put the way from the gaseous precursor to the film too far uphill, by a mean 1.6 to 1.9 eV a molecule (47% to 57% of the mean size). Their spread doesn't show this error, and how it's shared among the steps is unknown."], "members": [{"member": "Mo(110)", "note": "Mo(cyclo[CCHCHCHCH])(CH2CHCH2)(CO)2* has a ring that lies on the slab, and holds its Mo by only one carbon, so it's well on the way to splitting.", "rev-vdW-DF2": -0.18, "r²SCAN+rVV10": -0.34, "optB88-vdW": -0.09, "RPBE": -0.09}, {"member": "Mo(111)", "rev-vdW-DF2": -0.93, "r²SCAN+rVV10": -1.05, "optB88-vdW": -0.85, "RPBE": -0.83}, {"member": "Mo(321)", "note": "Mo(cyclo[CCHCHCHCH])(CH2CHCH2)(CO)2* has a ring that lies on the slab, and holds its Mo by only one carbon, so it's well on the way to splitting.", "rev-vdW-DF2": -0.81, "r²SCAN+rVV10": -0.9, "optB88-vdW": -1.01, "RPBE": -1.46}], "agreement": {"margin": 0.05, "all methods but RPBE": {"on_each_member's_sign": {"agree": 3, "disagree": 0}, "on_each_pair's_order": {"agree": 2, "disagree": 1}}, "all methods": {"on_each_member's_sign": {"agree": 3, "disagree": 0}, "on_each_pair's_order": {"agree": 2, "disagree": 1}}, "r²SCAN+rVV10 against rev-vdW-DF2": {"on_each_member's_sign": {"agree": 3, "disagree": 0}, "on_each_pair's_order": {"agree": 3, "disagree": 0}, "mean_difference": -0.123, "mean_absolute_difference_as_percent_of_the_mean_size": 19.3, "mean_absolute_difference_in_changes_between_members_as_percent_of_their_mean_size": 9.3}, "optB88-vdW against rev-vdW-DF2": {"on_each_member's_sign": {"agree": 3, "disagree": 0}, "on_each_pair's_order": {"agree": 2, "disagree": 1}, "mean_difference": -0.01, "mean_absolute_difference_as_percent_of_the_mean_size": 19.3, "mean_absolute_difference_in_changes_between_members_as_percent_of_their_mean_size": 38.7}, "RPBE against rev-vdW-DF2": {"on_each_member's_sign": {"agree": 3, "disagree": 0}, "on_each_pair's_order": {"agree": 2, "disagree": 1}, "mean_difference": -0.153, "mean_absolute_difference_as_percent_of_the_mean_size": 43.7, "mean_absolute_difference_in_changes_between_members_as_percent_of_their_mean_size": 100.0}}}, {"quantity": "the barrier, as the rise from the reactants to the highest of them, the top and the products, in eV", "methods_and_checks": ["Plane-wave PAW DFT. rev-vdW-DF2 made the structures and vibrations, from starts that learned potentials proposed, and r²SCAN+rVV10, optB88-vdW and RPBE are single points on those structures. optB88-vdW is close kin to rev-vdW-DF2, so their agreement shows little, and RPBE has no dispersion, so it binds large fragments too weakly. A star marks what is adsorbed. Each fragment is alone in its cell on a clean face, where a film that grows is crowded and rough. Energies are electronic, with no zero-point energy unless they say so. Against 15 barriers of small molecules on Ru, Rh, Ir and NiAl, derived from measurements (three are those of functionals that match molecular beams, one of them RPBE), the mean absolute error was 0.41 eV (46% of the mean size) in rev-vdW-DF2, 0.50 (55%) in r²SCAN+rVV10, 0.35 (39%) in optB88-vdW and 0.16 (18%) in RPBE. On average rev-vdW-DF2 put the 7 from the gas 0.56 eV (77%) too low, the 5 splittings on the surface 0.29 eV (31%) too low and the 3 recombinations 0.28 eV (22%) too high. In rev-vdW-DF2, 29 differences between them of over 0.2 eV (0.87 on average) were 58% off, and 86% had the right sign. So rev-vdW-DF2 missed our pass mark (0.2 eV and 25%, with differences under 50% off and 85% right in sign). RPBE met it. Trends between faces are barely tested. No measured case had a halogen, a precursor or a large ligand, or was on Mo or a silicide. In all 26 whole reactions that were checked against tabulated enthalpies (of metal halides, carbonyls and RuO₄), all four methods put the way from the gaseous precursor to the film too far uphill, by a mean 1.6 to 1.9 eV a molecule (47% to 57% of the mean size). Their spread doesn't show this error, and how it's shared among the steps is unknown."], "members": [{"member": "Mo(110)", "note": "Mo(cyclo[CCHCHCHCH])(CH2CHCH2)(CO)2* has a ring that lies on the slab, and holds its Mo by only one carbon, so it's well on the way to splitting.", "rev-vdW-DF2": 0.41, "r²SCAN+rVV10": 0.44, "optB88-vdW": 0.35, "RPBE": 0.38}, {"member": "Mo(111)", "note": "On a rigid slab the saddle has no imaginary mode, so its lowest one is left out of the rates. ", "rev-vdW-DF2": 0.36, "r²SCAN+rVV10": 0.47, "optB88-vdW": 0.36, "RPBE": 0.58}, {"member": "Mo(321)", "note": "Mo(cyclo[CCHCHCHCH])(CH2CHCH2)(CO)2* has a ring that lies on the slab, and holds its Mo by only one carbon, so it's well on the way to splitting. On a rigid slab the saddle has no imaginary mode, so its lowest one is left out of the rates.", "rev-vdW-DF2": 0.64, "r²SCAN+rVV10": 0.79, "optB88-vdW": 0.42, "RPBE": 0.29}], "agreement": {"margin": 0.05, "all methods but RPBE": {"on_each_member's_sign": {"agree": 3, "disagree": 0}, "on_each_pair's_order": {"agree": 2, "disagree": 0, "too_close_to_tell": 1}}, "all methods": {"on_each_member's_sign": {"agree": 3, "disagree": 0}, "on_each_pair's_order": {"agree": 0, "disagree": 2, "too_close_to_tell": 1}}, "r²SCAN+rVV10 against rev-vdW-DF2": {"on_each_member's_sign": {"agree": 3, "disagree": 0}, "on_each_pair's_order": {"agree": 2, "disagree": 0, "too_close_to_tell": 1}, "mean_difference": 0.0967, "mean_absolute_difference_as_percent_of_the_mean_size": 20.6, "mean_absolute_difference_in_changes_between_members_as_percent_of_their_mean_size": 42.9}, "optB88-vdW against rev-vdW-DF2": {"on_each_member's_sign": {"agree": 3, "disagree": 0}, "on_each_pair's_order": {"agree": 2, "disagree": 0, "too_close_to_tell": 1}, "mean_difference": -0.0933, "mean_absolute_difference_as_percent_of_the_mean_size": 19.9, "mean_absolute_difference_in_changes_between_members_as_percent_of_their_mean_size": 78.6}, "RPBE against rev-vdW-DF2": {"on_each_member's_sign": {"agree": 3, "disagree": 0}, "on_each_pair's_order": {"agree": 0, "disagree": 2, "too_close_to_tell": 1}, "mean_difference": -0.0533, "mean_absolute_difference_as_percent_of_the_mean_size": 42.6, "mean_absolute_difference_in_changes_between_members_as_percent_of_their_mean_size": 203.6}}}]}